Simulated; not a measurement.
{"fragment": "CH", "formula": "CH", "face": "PtSi(011)", "about": "Part of a network of reactions for the thermal atomic layer deposition of PtSi on itself. The slab was cut from the crystal at rev-vdW-DF2's lattice (a = 5.657, b = 3.626, c = 5.967 Å), and is 8.2 Å thick, with its lowest 50% of atoms held and Si outermost. In rev-vdW-DF2 it had the lowest surface energy of 37 endings of 9 low-index faces that aren't polar, each in its smallest cell, at chemical potentials midway between those of the film's equilibria with its two neighbouring solids. In rev-vdW-DF2's tests of this slab with Cl, CO and an adatom, a finer k-mesh than the energies' moved an energy of adsorption by up to 0.02 eV (1.4%), and more held layers by 0.11 eV (9.7%), where the percentages are of those energies' mean size.", "method": "Plane-wave PAW DFT. rev-vdW-DF2 made the structures and vibrations, from starts that learned potentials proposed, and r²SCAN+rVV10, optB88-vdW and RPBE are single points on those structures. optB88-vdW is close kin to rev-vdW-DF2, so their agreement shows little, and RPBE has no dispersion, so it binds large fragments too weakly. A star marks what is adsorbed. Each fragment is alone in its cell on a clean face, where a film that grows is crowded and rough. Energies are electronic, with no zero-point energy unless they say so. The slab is Pt48Si48, with its lowest 48 atoms held, in a cell of 1.58 nm² by 22.5 Å, with a dipole correction. Its k-mesh is 2×2 shifted for structures and 2×2 shifted for energies, which are extrapolated from a Gaussian smearing of 0.2 eV. Each energy had a search for lower electronic states. rev-vdW-DF2's also tested for a magnet, and the other methods have spin only where it found one. Free molecules and solids were relaxed in rev-vdW-DF2 too, in cells and meshes of their own, and each method has one cutoff for them and the slab. Atoms count as bonded within 1.22 times the sum of their covalent radii plus 0.1 Å, and hollows of different stacking aren't told apart. Wavenumbers are with the slab held still, so by the reduced mass the stretch of a bond to one of its atoms is too low, by up to about half where that atom is much the lighter.", "search": "The learned potential PET-MAD relaxed 32 starts, which were made by docking it at random sites. It then tried 16 changes to the lowest. Another learned potential relaxed 48 more starts. DFT relaxed 5 of the proposed structures.", "known_errors": ["Against 9 binding energies of H, O and small molecules on Ru, Rh and Ir, derived from measurements, the mean absolute error was 0.33 eV (29% of the mean size) in rev-vdW-DF2, 0.49 (43%) in r²SCAN+rVV10, 0.33 (29%) in optB88-vdW and 0.29 (25%) in RPBE. In rev-vdW-DF2, all of them were too strong. RPBE's error is mostly that of NH₃ and two alkanes, which it binds too weakly or not at all. In rev-vdW-DF2, 7 differences between them of over 0.2 eV (0.61 on average) were 25% off, and 100% had the right sign. So rev-vdW-DF2 missed our pass mark (0.2 eV and 25%, with differences under 50% off and 85% right in sign). Trends between faces are barely tested. No measured case had a halogen, a precursor or a large ligand, or was on Mo or a compound.", "A random 75 early fragments were searched again, about three times as hard and from another seed. In rev-vdW-DF2 that found a state over 0.1 eV lower (3% of a mean formation energy) in 6 of them, by at most 0.8 eV. The larger ones among them had had about 50 to 65 starts on PET-MAD, where later ones have 112."], "formation_energy_eV": {"reaction": "CH4(g) → CH* + 1.5 H2(g)", "rev-vdW-DF2": 2.04, "r²SCAN+rVV10": 2.08, "optB88-vdW": 2.01, "RPBE": 2.36, "range": "0.35 eV, 16% of their mean size (0.07 eV without RPBE)", "signs": "agree"}, "in_rev-vdW-DF2": {"bonded": "C to 1 Pt and 2 Si", "bonds_to_the_slab_Å": {"C1–Si(s)": [1.85, 1.89], "C1–Pt(s)": [2.31]}, "own_bonds_Å": {"C1–H2": 1.1}, "bader_charge_e": -1.39, "bader_charges_e": {"C1": -1.46, "H2": 0.07}, "work_function_eV": {"clean": 5.07, "with_it": 4.95}, "d_band_centre_of_the_bonded_atoms_when_clean_eV": -3.28, "largest_move_of_a_slab_atom_Å": 0.8, "wavenumbers_cm-1": "263 548 619 791 902 3041", "poses_and_their_eV_above_it_on_the_structures_mesh": [["C to 1 Pt and 2 Si", 0.0], ["C to 2 Si", 0.04], ["C to 1 Pt and 2 Si", 0.08], ["C to 2 Pt and 1 Si", 0.27]], "structure_Å": "C1 0.00 0.00 0.88; H2 0.74 -0.50 1.51; Pt(s) 0.60 0.25 -1.34; Si(s) -0.19 1.81 0.38; Si(s) -1.41 -0.78 -0.04"}, "notes_on_the_results": {"doubts": ["It moves an atom of the slab by 0.8 Å, so it doesn't simply lie on the face as that was cut."]}, "run_times": ["a search for a fragment's poses with the learned potential PET-MAD (98 atoms): 132 s on 16 vCPUs (AMD EPYC).", "relaxations with a learned potential, and not DFT (98 atoms): 5 s on one shared H100.", "rev-vdW-DF2 relaxation of a slab, 6 runs (96 to 98 atoms): 43 to 390 s each on 16 vCPUs (AMD EPYC, Intel Xeon).", "rev-vdW-DF2 single point on a slab, with a search for lower electronic states, 4 runs (96 to 98 atoms): 43 to 759 s each on 16 vCPUs (AMD EPYC, Intel Xeon).", "r²SCAN+rVV10 single point on a slab, with a search for lower electronic states, 2 runs (96 to 98 atoms): 132 to 204 s each on 16 vCPUs (AMD EPYC).", "optB88-vdW single point on a slab, with a search for lower electronic states, 2 runs (96 to 98 atoms): 38 to 54 s each on 16 vCPUs (AMD EPYC).", "RPBE single point on a slab, with a search for lower electronic states, 2 runs (96 to 98 atoms): 26 to 36 s each on 16 vCPUs (AMD EPYC).", "rev-vdW-DF2 force constants of an adsorbate by finite differences in the DFT code (98 atoms): 210 s on 16 vCPUs (AMD EPYC)."]}